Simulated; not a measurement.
{"formula": "KMnHP3O10", "space_group": "C2/c", "property": "effective masses", "method": {"name": "r²SCAN+U without spin–orbit coupling or phonons, as the bare bands' conductivity masses, averaged over each edge's carriers at 300 K", "program": "The DFT code and BoltzTraP2 26.3.1"}, "notes": ["A carrier's mass is the harmonic mean over directions.", "The distance to the next band is the least at one k-point, among the states within 0.1 eV of the edge.", "The moments are held in their order, which a real crystal may have lost at 300 K. Another order, even of nearly the same energy, can halve or double a heavy mass.", "Values are capped at 50 mₑ. A heavier mass is only rough, and the interpolation's noise can make it far too light.", "These masses can depend strongly on the U, and with the same U two codes differed by a quarter in one of our tests. Real carriers in such a crystal may hop as small polarons, which are left out.", "The remaining notes are on the crystal's structure and ground state.", "In our tests on oxides, the gap in r²SCAN with a U missed measured ones by 0.5 eV on average, and was about as often too wide as too narrow.", "r²SCAN+U can choose the wrong magnetic order, or give one to a crystal that really has none."], "caution": "Some of these results are doubtful; see the notes after them.", "structure": {"cell": {"a": 12.197, "b": 8.177, "c": 9.253, "beta": 109.55}, "sites": [["K", "4e", 0, 0.0503, 0.25], ["Mn", "4c", 0.25, 0.25, 0], ["H", "4d", 0.25, 0.25, 0.5], ["P", "4e", 0, 0.6289, 0.25], ["P", "8f", 0.2078, 0.431, 0.294], ["O", "8f", 0.0654, 0.278, 0.8911], ["O", "8f", 0.0842, 0.4908, 0.6999], ["O", "8f", 0.18, 0.2859, 0.3788], ["O", "8f", 0.2161, 0.0599, 0.1], ["O", "8f", 0.2367, 0.1127, 0.8242]], "relaxed_in": "r²SCAN+U (U = 1.7 eV on Mn)", "starting_structure": "a calculated one from the Materials Project"}, "values": {"electron_mass_mₑ": 0.94, "electron_masses_by_direction_mₑ": {"along c": 0.59, "along b": 0.66, "normal to the bc plane": "over 50"}, "electron_density_of_states_mass_mₑ": 1.7, "effective_density_of_conduction_states_at_300_K_per_cm3": 5.7e+19, "distance_to_the_next_conduction_band_of_its_spin_eV": 0.99, "hole_mass_mₑ": 4.5, "hole_masses_by_direction_mₑ": {"at 2° from c": 3.0, "along b": 3.2, "at 2° from the normal to the bc plane": 44}, "hole_density_of_states_mass_mₑ": 4.1, "effective_density_of_valence_states_at_300_K_per_cm3": 2.1e+20, "distance_to_the_next_valence_band_of_its_spin_eV": 0.1}, "ground_state": {"method": "r²SCAN+U", "program": "dft", "energy_above_hull_meV_per_atom": 0, "magnetic_order": "antiferromagnetic"}, "notes_on_the_results": {"notes": ["Electrons: 0.59 mₑ along c, 0.66 along b and 13000 normal to the bc plane, with a harmonic mean of 0.94. Their density-of-states mass, with all bands and valleys, is 1.73 mₑ. At the edge's own wavevector, the next band of its spin lies 1.18 eV higher. Among the states within 0.1 eV of the edge, that vertical distance falls to about 0.99 eV.", "The gap of these bands, 1.00 eV, is well under HSE06's, 2.63, but HSE06 can overstate the gaps of such compounds, so either may be the nearer.", "The magnetic cell is twice as large as the crystal's primitive cell. That folds the bands, so the next band can be the same one, brought from another wavevector."], "on_the_method": {"known_error": "We have no test on magnets or on bands as narrow as its holes', whose masses depend strongly on the functional and the U, and whose real carriers often hop as small polarons."}}, "run_times": {"this_property": ["r²SCAN+U single point with band energies, 7 runs (64 atoms, 48 k-points, spin-polarised): from 61 s (bands at 26 k-points) to 7.3 min (bands at 174 k-points) on 16 vCPUs (AMD EPYC), summing to 31 min.", "BoltzTraP2, band interpolation and Boltzmann transport (64 atoms, 6 bands, 429 irreducible k-points): 3 s on 4 vCPUs (AMD EPYC).", "Together these used 8.3 vCPU-hours."]}}